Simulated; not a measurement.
{"formula": "Ca3CoNb2O9", "space_group": "P2_1/c", "property": "band gap and magnetic moments under pressure", "method": {"name": "r²SCAN+U (U = 2.3 eV on Co), from cells of slightly less and more volume with the shape and atoms relaxed, at 0 K", "program": "dft", "known_error": "In our tests of r²SCAN on nine mostly stiff crystals without moments, the gap's dE/d ln V was on average 1.0 eV from the measured one and its dE/dP 7 meV per GPa, though a soft crystal's error per GPa can be many times that, and those tests say nothing of a magnet's slopes."}, "notes": ["The remaining notes are on the crystal's structure and ground state.", "In our tests on oxides, the gap in r²SCAN with a U missed measured ones by 0.5 eV on average, and was about as often too wide as too narrow.", "r²SCAN+U can choose the wrong magnetic order, or give one to a crystal that really has none."], "values": {"gap_slope_with_pressure_meV_per_GPa": -17.9, "gap_slope_with_log_volume_eV": 2.84, "least_direct_gap_slope_with_log_volume_eV": 3.06, "log_moment_slope_with_log_volume": -0.01, "hydrostatic_bulk_modulus_GPa": 158}, "structure": {"cell": {"a": 9.61, "b": 5.442, "c": 16.605, "beta": 124.26}, "sites": [["Ca", "4e", 0.0484, 0.0154, 0.3998], ["Ca", "4e", 0.2858, 0.5068, 0.772], ["Ca", "4e", 0.3774, 0.0187, 0.0676], ["Co", "2a", 0, 0, 0], ["Co", "2d", 0.5, 0, 0.5], ["Nb", "4e", 0.1754, 0.5039, 0.3393], ["Nb", "4e", 0.3277, 0.5109, 0.1603], ["O", "4e", 0.045, 0.7049, 0.7492], ["O", "4e", 0.1077, 0.5966, 0.4241], ["O", "4e", 0.16, 0.1891, 0.5537], ["O", "4e", 0.188, 0.7019, 0.6196], ["O", "4e", 0.2291, 0.0898, 0.7387], ["O", "4e", 0.2788, 0.2053, 0.4116], ["O", "4e", 0.3782, 0.6922, 0.4093], ["O", "4e", 0.4356, 0.6006, 0.0963], ["O", "4e", 0.4853, 0.2088, 0.2193]], "relaxed_in": "r²SCAN+U (U = 2.3 eV on Co)", "starting_structure": "a calculated one from the Materials Project"}, "ground_state": {"method": "r²SCAN+U", "program": "dft", "energy_above_hull_meV_per_atom": 0, "band_gap_eV": 2.91, "magnetic_order": "antiferromagnetic"}, "notes_on_the_results": {"notes": ["With 2% less and more volume (steps of 0.02 in ln V), and the shape and atoms relaxed, in the same magnetic order, the pressure changes by +3.31 and −3.02 GPa, which is a bulk modulus of 158 GPa. Each 1% of volume changes a by 0.33%, b by 0.35% and c by 0.34%, and the angles too.", "The r²SCAN+U gap changes by −56 meV when squeezed and by +58 meV when stretched, so dE/d ln V is 2.84 eV and dE/dP is −17.9 meV per GPa.", "The least direct gap changes by −63 meV when squeezed and by +59 meV when stretched, so its dE/d ln V is 3.06 eV and its dE/dP is −19.3 meV per GPa.", "The integral of the spin density's size, which is 0.20 μB per atom, changes by +0.01% when squeezed and by −0.01% when stretched, so d ln m/d ln V is −0.01."]}, "run_times": {"this_property": ["r²SCAN+U relaxation in a fixed cell, 7 runs (60 atoms, 60 k-points, spin-polarised): from 3.6 min (3 steps) to 6.9 min (5 steps) on 16 vCPUs, summing to 34 min.", "r²SCAN+U single point with band energies, 3 runs (60 atoms, 60 k-points, bands at 65 k-points, spin-polarised): 2.1 to 3.4 min each on 16 vCPUs (AMD EPYC), summing to 7.8 min.", "Together these used 11 vCPU-hours."]}}